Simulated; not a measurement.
{"formula": "RbH3P2O6", "space_group": "P-1", "property": "band gap", "method": {"name": "HSE06, without phonons or spin–orbit coupling, but for the values that name the coupling", "program": "dft"}, "notes": ["Coordinates of k are in the reciprocal axes of the conventional cell."], "structure": {"cell": {"a": 7.286, "b": 7.375, "c": 7.625, "alpha": 89.74, "beta": 64.16, "gamma": 62.88}, "sites": [["Rb", "2i", 0.0365, 0.3159, 0.2742], ["H", "2i", 0.1001, 0.8056, 0.2789], ["H", "2i", 0.3427, 0.2298, 0.8391], ["H", "2i", 0.4518, 0.7066, 0.6674], ["P", "2i", 0.3337, 0.0333, 0.63], ["P", "2i", 0.4657, 0.5672, 0.1461], ["O", "2i", 0.1326, 0.205, 0.6125], ["O", "2i", 0.2566, 0.8011, 0.2109], ["O", "2i", 0.3159, 0.4305, 0.8844], ["O", "2i", 0.3261, 0.8268, 0.6334], ["O", "2i", 0.3502, 0.0856, 0.8185], ["O", "2i", 0.3835, 0.447, 0.2943]], "relaxed_in": "r²SCAN", "starting_structure": "a calculated one from the Materials Project"}, "values": {"band_gap_eV": 7.33, "gap_type": "indirect", "valence_top_at": "zone-boundary point k = (0, 0, 0.5)", "conduction_bottom_at": "Γ", "least_direct_gap_eV": 7.43, "least_direct_gap_at": "Γ", "band_gap_with_spin_orbit_eV": 7.33}, "ground_state": {"method": "r²SCAN", "program": "dft", "energy_above_hull_meV_per_atom": 42, "band_gap_eV": 6.42, "magnetic_order": "none"}, "notes_on_the_results": {"notes": ["Spin–orbit coupling doesn't change the gap in r²SCAN on this structure, and so is taken not to change HSE06's."], "on_the_method": {"known_error": "In our tests on 19 crystals other than halides to which it gave over 6 eV, HSE06 missed the measured gap, mostly an edge of absorption, by 0.65 eV on average, and was usually too narrow."}}, "run_times": {"this_property": ["HSE06 single point with band energies (24 atoms, 3×3×3 k-mesh, bands at 9 k-points): 31 s on 16 vCPUs (AMD EPYC).", "r²SCAN+SOC single point with band energies (24 atoms, 36 k-points, with a search for the band edges over many further k-points): 19 s on 16 vCPUs (AMD EPYC).", "Together these used 13 vCPU-minutes.", "Of these, the runs added for a study of the band edges with spin–orbit coupling (methods run: r²SCAN+SOC) used 5.1 vCPU-minutes.", "A calculation may also rest on runs that weren't added for it."]}}